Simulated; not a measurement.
{"formula": "GaS", "space_group": "P6_3/mmc", "property": "surface energy and band edges", "of": {"face": "(0 0 0 1)", "termination": "S, with Ga at 1.07 Å beneath it as cut"}, "method": {"name": "r²SCAN+rVV10 on a slab, with HSE06 for the band edges that are marked so", "program": "dft", "known_error": "In our tests on ten faces, ionisation energies were on average 0.4 eV off in HSE06 and 0.8 in r²SCAN, and up to 1.1 and 1.7 too low (MgO), and seven faces' affinities 0.3 and 0.4 eV off on average, and up to 0.9 and 1.2; the surface energy is untested."}, "notes": ["Layers, chains or molecules can stay where the learned potential left them, with forces under the limit, so the outer atoms' moves are unsure.", "The cut breaks no bond between nearest neighbours.", "The slab is bare and stoichiometric. A learned potential (PET-OMat) chose its cut and starting positions, from which r²SCAN+rVV10 relaxed it, with its middle held. A reconstruction may have been missed.", "The remaining notes are on the crystal's structure and ground state.", "The gap in r²SCAN+rVV10 is typically 20 to 30% too narrow, by our tests."], "values": {"surface_energy_J_per_m2": 0.13, "cleavage_energy_meV_per_A2": 16.3, "ionisation_energy_eV": 5.81, "electron_affinity_eV": 3.95, "ionisation_energy_hse06_eV": 6.11, "electron_affinity_hse06_eV": 3.78, "gap_at_face_eV": 1.86, "tensile_surface_stress_averaged_over_directions_N_per_m": 0.0, "outer_atoms_move_out_from_slab_middle_A": {"S": 0.0}}, "measured": ["Measured on GaS (P63/mmc): ionisation energy 6.5 eV.", "Measured on GaS (P63/mmc): ionisation energy 6.5 eV (ultraviolet photoemission in ultrahigh vacuum)."], "structure": {"cell": {"a": 3.579, "c": 15.566}, "sites": [["Ga", "4f", "1/3", "2/3", 0.1717], ["S", "4f", "1/3", "2/3", 0.6029]], "relaxed_in": "r²SCAN+rVV10", "starting_structure": "a measured one from the Crystallography Open Database", "slab": {"atoms": 16, "thickness_A": 31.1, "surface_cell": {"a": 3.58, "b": 3.58, "gamma": 120.0}}}, "ground_state": {"method": "r²SCAN+rVV10", "program": "dft", "energy_above_hull_meV_per_atom": 0, "magnetic_order": "none"}, "run_times": {"this_property": ["The learned potential PET-OMat, first guess at the structure, which DFT may not use (8 atoms): 9 s on 4 vCPUs (AMD EPYC).", "The learned potential PET-OMat, screening and relaxations of candidate slabs (at most 128 atoms, 14 faces): 7.0 min on 16 vCPUs (AMD EPYC).", "r²SCAN+rVV10 relaxation in a fixed cell (8 atoms, 25 k-points, cell with vacuum, 2 steps): 6 s on 4 vCPUs (AMD EPYC).", "r²SCAN+rVV10 relaxation in a fixed cell (16 atoms, 25 k-points, cell with vacuum, 2 steps): 5 s on 16 vCPUs (Intel Xeon).", "r²SCAN+rVV10 single point, 4 runs: from 4 s (8 atoms, 16 k-points, cell with vacuum) to 7 s (16 atoms, 36 k-points, cell with vacuum) on 4 vCPUs (AMD EPYC), summing to 21 s.", "r²SCAN+rVV10 single point with band energies (16 atoms, 36 k-points, bands at 19 k-points, cell with vacuum): 8 s on 16 vCPUs (AMD EPYC).", "r²SCAN+rVV10 single point with band energies, 2 runs (8 atoms, bands at 1 k-point): 5 s (72 k-points) and 6 s (98 k-points) on 4 vCPUs (AMD EPYC).", "HSE06 single point with band energies (8 atoms, 98 k-points, bands at 2 k-points): 12 s on 16 vCPUs (AMD EPYC).", "HSE06 single point (8 atoms, 16 k-points, cell with vacuum): 7 s on 16 vCPUs (AMD EPYC).", "Together these used 2.1 vCPU-hours."]}}